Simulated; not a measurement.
{"formula": "LaTe3", "space_group": "Cmcm", "property": "relaxed structure and ground state", "method": {"name": "r²SCAN", "program": "VASP 6.6.1", "in_general": "The crystal is relaxed with density functional theory in VASP, a plane-wave PAW code, using r²SCAN, a meta-GGA functional, with spin. DFT starts from a learned potential's guess (PET-MAD or PET-OMat) where that lies near the starting structure, and from the starting structure too where the guess goes far. A few collinear magnetic orders are tried wherever a moment survives, and the relaxation keeps the starting symmetry unless such an order lowers it. All this is at 0 K, for perfectly ordered crystals, without zero-point energy, spin–orbit coupling, a Hubbard U or long-range dispersion forces. VASP gives the energies, forces and stresses, and our own optimiser moves the atoms and the cell, with the stress corrected for the finite cutoff."}, "structure": {"cell": {"a": 4.418, "b": 27.303, "c": 4.42}, "sites": [["La", "4c", 0, 0.1707, 0.25], ["Te", "4c", 0, 0.2948, 0.25], ["Te", "4c", 0, 0.5735, 0.25], ["Te", "4c", 0, 0.9266, 0.25]], "relaxed_in": "r²SCAN", "starting_structure": "a calculated one from the Materials Project", "before_relaxation": {"space_group": "Cmcm", "cell": {"a": 4.428, "b": 27.172, "c": 4.431}, "sites": [["La", "4c", 0, 0.1705, 0.25], ["Te", "4c", 0, 0.295, 0.25], ["Te", "4c", 0, 0.5734, 0.25], ["Te", "4c", 0, 0.9265, 0.25]]}}, "values": {"volume_Å3_per_atom": 33.32, "density_g_per_cm3": 6.5, "formation_energy_eV_per_atom": -1.242, "cohesive_energy_eV_per_atom": 3.92, "band_gap_eV": 0.0, "magnetic_order": "none"}, "notes_on_the_results": {"notes": ["Relaxed LaTe₃: space group Cmcm, 8 atoms in the primitive cell, 33.32 Å³ per atom, 6.50 g/cm³", "Neighbours: La has 9 Te at 3.26 to 3.46 Å. Te1 has 5 La (4 at 3.26 and 1 at 3.39 Å). Te2 has 4 Te at 3.12 Å and 2 La at 3.45 Å. Te3 has 4 Te at 3.12 Å and 2 La at 3.46 Å.", "The strongest bonds, judged by their lengths, form layers, and the shortest contact between those is Te–Te at 4.58 Å.", "Formation energy: −1.242 eV per atom, from double hcp La (space group P6_3/mmc) and trigonal Te (space group P3_121).", "Magnetism: no moments. No lower state came from starting with parallel spins.", "Band gap (r²SCAN): none, so it is a metal. The density of states at the Fermi level, averaged over about 0.1 eV, is 0.21 per eV per atom."]}, "run_times": {"this_calculation": ["VASP, r²SCAN single point, 3 runs (8 atoms, light settings): from 90 s (96 k-points) to 3.8 min (96 k-points, spin-polarised) on 4 vCPUs (AMD EPYC), summing to 7.4 min.", "The learned potential PET-OMat, finite-difference Hessian to precondition DFT's relaxation, 2 runs (8 atoms): 7 to 14 s each on 4 vCPUs.", "VASP, r²SCAN relaxation, 2 runs (8 atoms): 4.6 min (96 k-points, 5 steps) and 6.7 min (243 k-points, 4 steps) on 16 vCPUs (Intel Xeon).", "VASP, r²SCAN single point with band energies (8 atoms, 243 k-points, bands at 96 k-points): 2.6 min on 16 vCPUs (Intel Xeon).", "Together these used 4.2 vCPU-hours."]}}